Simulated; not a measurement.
{"formula": "Ba6As2SeS", "space_group": "P2_1/c", "property": "band gap", "method": {"name": "HSE06, without phonons or spin–orbit coupling", "program": "dft", "known_error": "We have no test on such magnets, and in our tests on 44 magnetic insulators of 3d metals HSE06 missed the measured gap by 0.7 eV on average."}, "notes": ["Whether the gap is direct is judged in the zone of the magnetic cell, which is twice as large as the crystal's primitive cell and folds its bands.", "The remaining notes are on the crystal's structure and ground state.", "r²SCAN+rVV10 can choose the wrong magnetic order, or give one to a crystal that really has none."], "structure": {"cell": {"a": 7.647, "b": 8.791, "c": 13.792, "beta": 122.96}, "sites": [["Ba", "4e", 0.0996, 0.0493, 0.2543], ["Ba", "4e", 0.2563, 0.6832, 0.0816], ["Ba", "4e", 0.4136, 0.1892, 0.0792], ["As", "4e", 0.3135, 0.113, 0.7523], ["Se", "2a", 0, 0, 0], ["S", "2d", 0.5, 0, 0.5]], "relaxed_in": "r²SCAN+rVV10", "starting_structure": "a calculated one from the Alexandria database"}, "values": {"band_gap_eV": 0.41, "gap_type": "indirect", "least_direct_gap_eV": 0.45}, "ground_state": {"method": "r²SCAN+rVV10", "program": "dft", "energy_above_hull_meV_per_atom": 90, "band_gap_eV": 0.21, "magnetic_order": "antiferromagnetic"}, "run_times": {"this_property": ["HSE06 single point with band energies, 2 runs (40 atoms, 4 k-points, spin-polarised): 63 s (bands at 1 k-point) and 2.5 min (bands at 5 k-points) on 32 vCPUs (Intel Xeon)."]}}